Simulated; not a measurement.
{"material": "Ir(111) on LiCl(001) (rock salt structure)", "family": "metal films on oxides and halides", "design": {"metal": "Ir(111)", "substrate": "LiCl(001)"}, "interface": "Ir(111) on LiCl(001) (rock salt structure)", "metal_structure": "fcc", "model": "A clean film on a clean face, at 0 K. It is strained to a common cell with at least six of its atoms to a layer, and never to a smaller one or a multiple of that, even where the two lattices match, so it usually meets the face at many different sites. The work of adhesion is the work to part them, or twice the metal's surface energy if that is less. The contact angle follows from it by the Young–Dupré equation.", "method": "r²SCAN+rVV10 with PAW at 450 eV, in the DFT code. The learned potential PET-MAD searched for the face's reconstruction and the film's placing, and DFT relaxed the lowest that it found, with the ceramic's lower half held and the film's outer layers rigid. There is no dipole correction. Each material's crystal and surface energy, and an insulator's band edges, were calculated once beforehand, and aren't among this design's timed runs.", "check_against_measurements": {"summary": "The work of adhesion was compared with published wetting, mostly read at second hand (Harding 1970, Ogino 1973, Li 1992, Gladkikh 2015, and others). Nearly all is of liquid drops, whose works were divided by 0.78, the median ratio of the liquids' measured tensions to the calculated surface energies. On 46 pairs, changes were 0.73 J/m² off, against 0.84 for predicting none, but changes of substrate alone were no better than predicting none, and Fe, Co and Ni on silica came out about 1 J/m² too low. So the least change is supported only for a change of metal. A single contact angle, fitted to all pairs, does better, at 0.60. Pairs that reacted in the laboratory were left out, though some are allowed here, such as Ti on MgO. The angle was not scored, and the height and the barrier are unchecked. Three pairs that were found later, on Y₂O₃ and BaTiO₃, were missed by 0.4 to 0.6 J/m², and leave those figures nearly as they are. Only 16 of the listed crystals were compared, so the rest are unchecked, as are films of Sb, Bi and compounds.", "properties": {"work of adhesion": {"bar": "missed, with an error in a change of 0.73 J/m² where at most 0.45 was allowed, and 73% of signs right where 80% were needed", "least_change_taken_as_resolved": "0.8 J/m²"}}, "failed": {"a work of adhesion's change between two substrates": "an error in a change of 0.68 J/m², against a bar of 0.45 and 0.60 for predicting no change"}}, "work_of_adhesion_J_per_m2": 0.45, "work_to_part_J_per_m2": 0.45, "work_to_part_before_sides_relax_J_per_m2": 0.6, "work_to_part_by_PET_MAD_J_per_m2": 0.21, "given_back_as_sides_relax_J_per_m2": {"film": 0.03, "ceramic": 0.12}, "contact_angle_degrees": 148, "metal_surface_energy_J_per_m2": 2.91, "ceramic_surface_energy_mean_of_both_faces_J_per_m2": 0.29, "first_layer_above_highest_ceramic_atom_angstrom": 2.66, "first_layer_to_nearest_ceramic_atom": {"Ir–Cl": {"least_angstrom": 2.61, "mean_angstrom": 3.39, "film_atoms": 12, "film_atoms_near_the_least": 2, "near_means_within_angstrom": 0.35}, "Ir–Li": {"least_angstrom": 3.12, "mean_angstrom": 3.38, "film_atoms": 12, "film_atoms_near_the_least": 8, "near_means_within_angstrom": 0.35}}, "in_the_top_angstrom_of_a_cell_of_the_bare_face": "1 Cl and 1 Li", "area_angstrom2": 77.4, "film_principal_strains": [0.0417, -0.0272], "angle_as_laid_between_film_shortest_in_plane_bond_and_face_shortest_repeat_degrees": 0.0, "k_mesh": [3, 3, 1], "electron_barrier_with_HSE06_edges_eV": 4.49, "ceramic_HSE06_gap_on_its_mesh_eV": 7.91, "barrier_range_over_the_middle_atoms_eV": 0.23, "barrier_definition": "The bulk's HSE06 conduction edge, lined up on the electrostatic potential at the slab's middle atoms, less the slab's r²SCAN+rVV10 Fermi level. The range is the span of those atoms' line-ups. That span is between single sites of a thin, relaxed slab, and isn't the mean's error. In 173 test designs the innermost atoms alone moved the mean by at most about 0.25 eV.", "bulk_HSE06_and_r2SCAN_edges_seconds_on_16_CPUs": 10, "crystals": ["LiCl is indexed in Fm-3m, with a = 5.080 Å, as DFT relaxed it. It started from the Crystallography Open Database's entry 1010326, which PET-MAD relaxed first."], "structure_relaxed_by_PET_MAD": {"cell_angstrom": [[3.592, 7.184, 0.0], [-7.184, 7.184, 0.0], [0.0, 0.0, 28.395]], "elements": ["Cl", "Cl", "Cl", "Cl", "Cl", "Cl", "Li", "Li", "Li", "Li", "Li", "Li", "Cl", "Cl", "Cl", "Cl", "Cl", "Cl", "Li", "Li", "Li", "Li", "Li", "Li", "Cl", "Cl", "Cl", "Cl", "Cl", "Cl", "Li", "Li", "Li", "Li", "Li", "Li", "Cl", "Cl", "Cl", "Cl", "Cl", "Cl", "Li", "Li", "Li", "Li", "Li", "Li", "Ir", "Ir", "Ir", "Ir", "Ir", "Ir", "Ir", "Ir", "Ir", "Ir", "Ir", "Ir", "Ir", "Ir", "Ir", "Ir", "Ir", "Ir", "Ir", "Ir", "Ir", "Ir", "Ir", "Ir", "Ir", "Ir", "Ir", "Ir", "Ir", "Ir", "Ir", "Ir", "Ir", "Ir", "Ir", "Ir", "Ir", "Ir", "Ir", "Ir", "Ir", "Ir", "Ir", "Ir", "Ir", "Ir", "Ir", "Ir"], "positions_angstrom": [[-1.797, 5.385, 5.5], [-1.797, 8.977, 5.5], [-1.797, 12.569, 5.5], [-5.389, 8.977, 5.5], [1.795, 5.385, 5.5], [1.795, 8.977, 5.5], [-0.002, 10.773, 5.667], [-3.594, 7.181, 5.667], [-3.594, 10.773, 5.667], [3.59, 7.181, 5.667], [-0.002, 3.589, 5.667], [-0.002, 7.181, 5.667], [-3.592, 3.592, 8.105], [-3.592, 7.184, 8.105], [-3.592, 10.776, 8.105], [0.0, 0.0, 8.105], [0.0, 3.592, 8.105], [0.0, 7.184, 8.105], [-1.796, 5.388, 8.105], [-1.796, 8.98, 8.105], [-5.388, 5.388, 8.105], [-5.388, 8.98, 8.105], [1.796, 5.388, 8.105], [-1.796, 1.796, 8.105], [-1.822, 5.383, 10.724], [-1.793, 9.053, 10.737], [-5.383, 5.343, 10.741], [-5.355, 9.0, 10.724], [1.833, 5.363, 10.717], [-1.823, 1.834, 10.71], [-3.567, 3.614, 10.502], [-3.592, 7.19, 10.675], [-3.608, 10.785, 10.487], [-0.012, 0.023, 10.662], [-0.003, 3.605, 10.674], [0.011, 7.175, 10.659], [-0.058, 10.82, 13.71], [-3.583, 7.216, 13.202], [-3.456, 10.808, 13.716], [3.582, 7.176, 13.176], [0.014, 3.608, 13.203], [0.017, 7.231, 13.162], [-1.694, 5.477, 13.49], [-1.786, 8.91, 13.238], [-1.77, 12.701, 13.26], [-5.458, 8.931, 13.424], [1.719, 5.449, 13.39], [1.871, 8.964, 13.365], [-4.867, 17.992, 16.355], [-3.378, 15.615, 16.352], [-1.891, 13.233, 16.359], [-7.572, 17.994, 16.221], [-6.06, 15.599, 16.358], [-4.596, 13.234, 16.351], [-3.124, 10.834, 16.215], [-8.754, 15.577, 16.361], [-3.688, 20.414, 16.341], [-2.212, 18.021, 16.355], [-0.687, 15.587, 16.355], [-6.373, 20.427, 16.35], [-5.015, 19.604, 18.517], [-3.515, 17.191, 18.528], [-2.018, 14.806, 18.538], [-7.703, 19.586, 18.511], [-6.221, 17.21, 18.508], [-4.711, 14.804, 18.542], [-3.208, 12.392, 18.512], [-8.911, 17.236, 18.451], [-7.404, 14.811, 18.546], [-5.907, 12.415, 18.526], [-0.816, 17.196, 18.501], [-6.505, 21.998, 18.545], [-5.141, 21.177, 20.681], [-3.644, 18.782, 20.681], [-2.147, 16.388, 20.681], [-0.651, 13.993, 20.681], [-6.338, 18.782, 20.681], [-4.841, 16.388, 20.681], [-3.345, 13.993, 20.681], [-1.848, 11.598, 20.681], [-7.535, 16.388, 20.681], [-6.039, 13.993, 20.681], [-4.542, 11.598, 20.681], [-3.045, 9.204, 20.681], [-4.941, 17.984, 22.895], [-3.444, 15.59, 22.895], [-1.948, 13.195, 22.895], [-7.635, 17.984, 22.895], [-6.138, 15.59, 22.895], [-4.642, 13.195, 22.895], [-3.145, 10.8, 22.895], [-8.832, 15.59, 22.895], [-3.744, 20.379, 22.895], [-2.247, 17.984, 22.895], [-0.75, 15.59, 22.895], [-6.438, 20.379, 22.895]]}, "structure_relaxed_by_DFT": {"cell_angstrom": [[3.592, 7.184, 0.0], [-7.184, 7.184, 0.0], [0.0, 0.0, 28.395]], "elements": ["Cl", "Cl", "Cl", "Cl", "Cl", "Cl", "Li", "Li", "Li", "Li", "Li", "Li", "Cl", "Cl", "Cl", "Cl", "Cl", "Cl", "Li", "Li", "Li", "Li", "Li", "Li", "Cl", "Cl", "Cl", "Cl", "Cl", "Cl", "Li", "Li", "Li", "Li", "Li", "Li", "Cl", "Cl", "Cl", "Cl", "Cl", "Cl", "Li", "Li", "Li", "Li", "Li", "Li", "Ir", "Ir", "Ir", "Ir", "Ir", "Ir", "Ir", "Ir", "Ir", "Ir", "Ir", "Ir", "Ir", "Ir", "Ir", "Ir", "Ir", "Ir", "Ir", "Ir", "Ir", "Ir", "Ir", "Ir", "Ir", "Ir", "Ir", "Ir", "Ir", "Ir", "Ir", "Ir", "Ir", "Ir", "Ir", "Ir", "Ir", "Ir", "Ir", "Ir", "Ir", "Ir", "Ir", "Ir", "Ir", "Ir", "Ir", "Ir"], "positions_angstrom": [[-1.797, 5.385, 5.5], [-1.797, 8.977, 5.5], [-1.797, 12.569, 5.5], [-5.389, 8.977, 5.5], [1.795, 5.385, 5.5], [1.795, 8.977, 5.5], [-0.002, 10.773, 5.667], [-3.594, 7.181, 5.667], [-3.594, 10.773, 5.667], [3.59, 7.181, 5.667], [-0.002, 3.589, 5.667], [-0.002, 7.181, 5.667], [-3.592, 3.592, 8.105], [-3.592, 7.184, 8.105], [-3.592, 10.776, 8.105], [0.0, 0.0, 8.105], [0.0, 3.592, 8.105], [0.0, 7.184, 8.105], [-1.796, 5.388, 8.105], [-1.796, 8.98, 8.105], [-5.388, 5.388, 8.105], [-5.388, 8.98, 8.105], [1.796, 5.388, 8.105], [-1.796, 1.796, 8.105], [-1.822, 5.379, 10.694], [-1.789, 9.047, 10.722], [-5.382, 5.343, 10.72], [-5.352, 9.008, 10.685], [1.834, 5.367, 10.683], [-1.824, 1.834, 10.682], [-3.582, 3.608, 10.54], [-3.588, 7.194, 10.704], [-3.591, 10.782, 10.531], [-0.001, 0.019, 10.686], [0.004, 3.601, 10.691], [0.009, 7.182, 10.687], [-0.06, 10.807, 13.657], [-3.585, 7.215, 13.151], [-3.473, 10.801, 13.668], [3.59, 7.187, 13.132], [0.015, 3.605, 13.152], [0.016, 7.214, 13.144], [-1.736, 5.449, 13.349], [-1.784, 8.932, 13.281], [-1.774, 12.668, 13.285], [-5.435, 8.948, 13.345], [1.749, 5.439, 13.313], [1.866, 8.966, 13.31], [-4.869, 17.997, 16.342], [-3.377, 15.612, 16.34], [-1.894, 13.242, 16.352], [-7.566, 18.001, 16.253], [-6.066, 15.603, 16.351], [-4.592, 13.233, 16.345], [-3.131, 10.845, 16.252], [-8.755, 15.578, 16.356], [-3.688, 20.406, 16.333], [-2.221, 18.036, 16.345], [-0.679, 15.574, 16.343], [-6.38, 20.431, 16.341], [-5.014, 19.588, 18.496], [-3.515, 17.192, 18.512], [-2.019, 14.804, 18.512], [-7.701, 19.571, 18.484], [-6.22, 17.202, 18.491], [-4.714, 14.803, 18.518], [-3.206, 12.385, 18.49], [-8.914, 17.211, 18.446], [-7.402, 14.797, 18.524], [-5.906, 12.408, 18.507], [-0.822, 17.193, 18.484], [-6.503, 21.986, 18.523], [-5.144, 21.175, 20.663], [-3.647, 18.78, 20.663], [-2.15, 16.385, 20.663], [-0.654, 13.991, 20.663], [-6.341, 18.78, 20.663], [-4.844, 16.385, 20.663], [-3.348, 13.991, 20.663], [-1.851, 11.596, 20.663], [-7.538, 16.385, 20.663], [-6.042, 13.991, 20.663], [-4.545, 11.596, 20.663], [-3.048, 9.201, 20.663], [-4.944, 17.982, 22.877], [-3.447, 15.587, 22.877], [-1.951, 13.192, 22.877], [-7.638, 17.982, 22.877], [-6.141, 15.587, 22.877], [-4.645, 13.192, 22.877], [-3.148, 10.798, 22.877], [-8.835, 15.587, 22.877], [-3.747, 20.376, 22.877], [-2.25, 17.982, 22.877], [-0.753, 15.587, 22.877], [-6.441, 20.376, 22.877]]}, "notes_on_the_results": {"warnings": ["The ceramic's top, from which the height is taken, is at its highest Cl, and 0.43 Å above the bare face's. Of the atoms in its outer 1 Å, 2 of 6 Cl have risen by 0.42 to 0.43 Å, 6 of 6 Li have risen by 0.21 to 0.28 Å and 1 of 6 Cl has sunk by 0.11 Å. The rest have kept their heights within 0.1 Å."]}, "run_times": ["search of a film's placings with PET-MAD (96 atoms): 130 s on 16 vCPUs (AMD EPYC).", "r²SCAN+rVV10 relaxation of a slab, 5 runs (48 to 96 atoms): 37 to 321 s each on 16 vCPUs (AMD EPYC, Intel Xeon).", "r²SCAN+rVV10 levels of a slab (96 atoms): 40 s on 16 vCPUs (AMD EPYC)."]}